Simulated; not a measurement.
{"property": "XPS core-level shifts at a defect", "host": "quartz-type GeO₂", "formula": "GeO2", "space_group": "P3_121", "defect": "F on a site of O next to Hf on a site of Ge", "symbol": "F_O–Hf_Ge(+1)", "charge": 1, "series": ["Core-level shifts of F in quartz-type GeO₂", "Core-level shifts of the host's atoms around a guest on a site of O next to Hf on a site of Ge in quartz-type GeO₂"], "method": "Every value is calculated by DFT, and not measured, in the plane-wave PAW program VASP 6.6.1. The cell has 126 sites, on a lattice from r²SCAN in our DFT code, with one mean-value k-point, a cutoff of 410 eV, a finer grid for the density than usual and the PAW files F, Ge_d_GW, Hf_sv_GW and O. The start is the lowest state of this charge in an earlier search of many sites, shapes and spins, in r²SCAN and HSE06. Its relaxation is in the meta-GGA r²SCAN, as a closed shell. That state's bonds, charges and core levels are used to choose at most three atoms, within 5.5 Å of the defect. On that structure, r²SCAN, the screened hybrid HSE06 and the GGA PBEsol give each one's binding energy as the difference of two total energies (ΔSCF), without and with a whole core hole. Its electron leaves the cell, the valence electrons relax, and the atoms and the other core electrons are held. The hole has no spin, and there is no spin–orbit coupling. Such an energy holds a constant of the PAW file, so only its shift is given, from a reference in the same supercell. Our own code aligns each cell with the perfect one by its far atoms' core levels, and takes out the potential of a charged defect's images, as Kumagai and Oba's point charges (Phys. Rev. B 89, 195205) in the crystal's calculated static permittivity. Bader charges are from critic2, with the smooth valence density summed in the whole density's basins, so they can differ from all-electron ones. The warm-ups start from neutral atoms' density, which in a charged cell draws a harmless warning from VASP's mixer (BRMIX).", "definitions": "A positive shift is to a higher binding energy. It's that between two peaks of one sample, with one Fermi level, in the limit of few defects. A defect that moves the Fermi level also moves all the peaks together, which isn't counted. A charged defect's own potential is counted, with no screening by free carriers or by a nearby defect of the other sign. The initial-state part is from the Kohn–Sham core level in the ground state, and the screening part is the rest, which is negative where the electrons screen the hole better than at the reference. The final state is the one that an SCF with a closed shell reached, and there are no satellites, widths or intensities. Few atoms lie beside a dilute defect, so a shift doesn't show that its peak could be seen. A small v is a vacancy.", "lab_check": "This method missed its lab check, whose mark was a mean miss of 25%. On 36 shifts of a host's atom with one or two known bonds changed, r²SCAN's mean miss was 0.63 eV, or 56% of the measured shifts' mean size (59% in HSE06 and 52% in PBEsol). Of the 34 that were measured at 0.3 eV or more, it gave 33 the right sign and 1 almost no shift, but it gave the smaller shift of Si–H in silicon the wrong sign. All are lines of O, C, Si, Ge or As, so no metal's line was checked, and none was measured at a lone defect in a bulk crystal. They are of the same bond at a surface, at an interface or in a film, where its strain, screening and charge differ. Our shift was too large in 13 of the 14 where our defect was charged (mostly O–H), and too small in 15 of the 22 where it was neutral. On 6 shifts between two forms of a guest, mostly in heavily doped or implanted samples, r²SCAN's mean miss was 2.55 eV (89%), with every sign right. Most of that miss is from two shifts in SiO₂ between forms of opposite charge, which it made about 2.5 times too large.", "known_error": "In our tests in r²SCAN, a cell about twice as large moved 35 shifts at 16 charged defects by a mean 0.02 eV (1.5% of their mean size) and at most 0.08, and 12 shifts at 6 neutral ones by a mean 0.04 eV (6%) and at most 0.15, at a deep defect in silicon. A cutoff of 600 eV with harder PAW files for the light elements moved 20 shifts by a mean 0.01 eV (0.7%). Like atoms' core levels in the perfect cells differ by up to 0.04 eV, and mostly by under 0.01, so a shift of under 0.1 eV means little. Searching 61 defects again, with three times the random moves, found a lower state at 7 of their 183 stable charges (4%).", "notes": ["In our tests on a few gas molecules, this PAW file for Hf, with its frozen core, made Hf 4f shifts from the HfO₂ molecule's line about 0.3 eV (19%) larger than all-electron ΔSCF's in PySCF."], "lines": [{"line": "Hf 4f", "atom": "Hf1", "which": "the defect's own Hf", "neighbours_in_r²SCAN": "5 O at 1.89 to 2.43 Å", "Bader_charge_in_r²SCAN_e": 2.6, "against": "the line of Hf_Ge(0) in the same crystal", "no_value": {"r²SCAN": "With the core hole, the electrons didn't pass our tests of convergence."}}, {"line": "F 1s", "atom": "F2", "which": "the defect's own F", "neighbours_in_r²SCAN": "1 Ge at 1.73 Å", "Bader_charge_in_r²SCAN_e": -0.71, "against": "the line of F_O(+1) in the same crystal", "shift_eV": {"r²SCAN": -2.13, "HSE06": -2.18, "PBEsol": -2.01}, "agreement_between_methods": "The three methods agree on the sign. They span 0.17 eV, or 8% of their mean size.", "parts_in_r²SCAN_eV": {"initial_state": -2.38, "screening": 0.25}, "alignment_and_images_included_in_r²SCAN_eV": 0.04, "reference_sites_in_r²SCAN": [{"neighbours": "2 Ge at 1.88 to 1.92 Å", "Bader_charge_e": -0.74}]}, {"line": "O 1s", "atom": "O5", "which": "the O whose bonds the defect changes most, or one of several such, which is on or near a site of its own, 1.9 Å from the nearest part of the defect", "neighbours_in_r²SCAN": "1 Ge at 1.74 Å and 1 Hf at 1.89 Å", "Bader_charge_in_r²SCAN_e": -1.24, "against": "the line of O in the perfect crystal", "shift_eV": {"r²SCAN": 0.0, "HSE06": -0.02, "PBEsol": 0.01}, "agreement_between_methods": "The three methods agree that it's within 0.1 eV of zero. They span 0.03 eV.", "parts_in_r²SCAN_eV": {"initial_state": 0.13, "screening": -0.13}, "alignment_and_images_included_in_r²SCAN_eV": 0.58, "reference_sites_in_r²SCAN": [{"neighbours": "2 Ge at 1.75 to 1.76 Å", "Bader_charge_e": -1.26}]}], "structure_in_r²SCAN": {"shape": "One Hf lies between the sites, with 5 O at 1.89 to 2.43 Å. One F lies on a 2-fold site of O, with 1 Ge at 1.73 Å. A 4-fold site of Ge is empty, 1.48 Å from the Hf and 1.77 Å from the F. Those two atoms are 3.22 Å apart.", "largest_force_eV_per_Å": 0.02, "triplet_above_the_closed_shell_at_this_structure_and_k_point_eV": 4.45, "nearest_and_most_shifted_atoms": {"columns": "atom, x, y and z (Å from the defect's middle), Bader charge (e), and initial-state shift (eV; F 1s, Ge 2p, Hf 4f and O 1s) from its own site in the perfect crystal, or for one of the defect's own atoms from its reference", "rows": ["Hf1 0.876 -0.762 -1.045 +2.60 +1.22", "F2 -0.882 0.703 1.218 -0.71 -2.38", "Ge3 -2.523 0.489 1.717 +2.56 +0.56", "O4 0.172 0.914 -1.710 -1.23 +0.08", "O5 1.821 -0.326 0.534 -1.24 +0.13", "O6 -0.788 -1.708 -0.736 -1.24 -0.04", "O7 2.440 -0.550 -2.556 -1.31 +1.72", "O8 2.219 -2.771 -1.340 -1.29 +1.58", "O9 -3.327 -0.173 0.316 -1.24 +0.49", "O10 -3.110 2.057 2.213 -1.25 +0.46", "O11 -2.668 -0.550 3.117 -1.26 +0.47", "O12 -0.134 1.090 4.077 -1.26 +0.37", "Ge13 3.590 -1.861 -2.071 +2.48 +1.34", "O14 -0.693 -2.290 2.215 -1.25 +0.35", "O15 -0.601 -2.268 -3.402 -1.28 +0.68", "Ge16 -1.816 -2.034 -2.113 +2.49 +0.46", "Ge17 2.544 0.572 -4.009 +2.51 +0.93", "O18 4.558 -1.486 -0.684 -1.24 +0.81", "Ge19 2.436 -4.136 -0.143 +2.51 +0.83", "O20 4.379 -2.332 -3.519 -1.24 +1.01"]}, "references": {"F_O(+1)": "One F lies on a 2-fold site of O, with 2 Ge at 1.88 to 1.92 Å.", "Hf_Ge(0)": "One Hf lies on a 4-fold site of Ge, with 4 O at 1.94 Å."}, "primitive_cell_Å": ["4.9873 0.0000 0.0000", "-2.4936 4.3191 0.0000", "0.0000 0.0000 5.6746"], "supercell_matrix": [[0, 1, -2], [2, -1, 0], [-3, -2, 0]], "nearest_image_Å": 12.4}, "run_times": ["r²SCAN relaxation in VASP, with core levels and a triplet's single point, 3 runs (126 atoms): 1,150 to 1,334 s each on 16 vCPUs (AMD EPYC, Intel Xeon).", "r²SCAN relaxation of the perfect cell in VASP, with core levels (126 atoms): 855 s on 16 vCPUs (AMD EPYC).", "r²SCAN single point in VASP, and its Bader charges in critic2, 4 runs (126 atoms): 316 to 603 s each on 16 vCPUs (AMD EPYC, Intel Xeon).", "r²SCAN single points without a core hole and with each, in VASP, from a semilocal warm-up, 4 runs (126 atoms): 389 to 2,025 s each on 16 vCPUs (AMD EPYC, Intel Xeon).", "HSE06 single point without a core hole, in VASP, from a semilocal warm-up, 3 runs (126 atoms): 1,327 to 1,516 s each on 16 vCPUs (AMD EPYC).", "HSE06 single point with a core hole, in VASP, from a semilocal warm-up, 4 runs (126 atoms): 1,438 to 1,854 s each on 16 vCPUs (AMD EPYC, Intel Xeon).", "PBEsol single points without a core hole and with each, in VASP, from a semilocal warm-up, 3 runs (126 atoms): 196 to 799 s each on 16 vCPUs (AMD EPYC).", "PBEsol single point without a core hole, in VASP, from a semilocal warm-up (126 atoms): 123 s on 16 vCPUs (AMD EPYC)."]}